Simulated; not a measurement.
{"formula": "Cu2NiCr3Se8", "space_group": "R-3m", "property": "electric field gradients and quadrupole couplings", "method": {"name": "r²SCAN", "program": "our DFT code", "known_error": "In our tests on 74 crystals, none a known magnet or with a U, 83 quadrupole couplings lay typically 10% from the measured ones, but small ones can be far off, and in four salts with nearly degenerate d orbitals Fe's Mössbauer splittings were mostly 1.6 to 3 times too large."}, "notes": ["The gradients are for atoms at rest. Vzz is the tensor's principal value of largest size. A coupling is the size of eQVzz/h, for the isotope's tabulated quadrupole moment Q (Stone, IAEA, INDC(NDS)-0833, 2021). A site's number counts its element's sites in the structure's order.", "The gradient at Ni is less sure than the known error says. In our repeats of gradients over 0.3 × 10²¹ V/m² that passed our other checks, our DFT code's and VASP's sizes differed by over a quarter at 17 of 48 sites of Ni and 12 of 44 of Ir, against 4% of all others.", "The gradients are those of the magnetic state, whose order, uneven filling of the orbitals or slight distortion can give a site a gradient or an asymmetry that the structure's symmetry forbids. Where it makes a site's atoms differ, the largest is given. An NQR line leaves out the hyperfine field of that order, which would split it.", "The remaining notes are on the crystal's structure and ground state.", "Without a U, r²SCAN can turn an insulating sulfide or selenide with moments into a metal, as r²SCAN did GaV₄S₈ in our tests, though most such metals had no gap in HSE06 either.", "r²SCAN can give a metal moments that are too large, or that the real one lacks, and can choose the wrong order."], "caution": "Some of these results are doubtful; see the notes after them.", "values": {"sites": {"Cu": {"Vzz_1e21_V_per_m2": 0.64, "asymmetry": 0.0, "Vzz_axis": "along c (towards a neighbouring Se)", "isotope": "63Cu", "quadrupole_coupling_size_MHz": 3.42, "highest_NQR_line_MHz": 1.71}, "Ni": {"Vzz_1e21_V_per_m2": -1.16, "asymmetry": 0.0, "isotope": "61Ni", "quadrupole_coupling_size_MHz": 4.56, "highest_NQR_line_MHz": 2.28}, "Cr": {"Vzz_1e21_V_per_m2": -1.04, "asymmetry": 1.0, "isotope": "53Cr", "quadrupole_coupling_size_MHz": 3.78, "highest_NQR_line_MHz": 2.18}, "Se1": {"Vzz_1e21_V_per_m2": 2.6, "asymmetry": 0.0}, "Se2": {"Vzz_1e21_V_per_m2": 16.5, "asymmetry": 0.27}}}, "structure": {"cell": {"a": 7.251, "c": 18.037}, "sites": [["Cu", "6c", 0, 0, 0.3732], ["Ni", "3a", 0, 0, 0], ["Cr", "9d", 0.5, 0, 0.5], ["Se", "6c", 0, 0, 0.2422], ["Se", "18h", 0.1545, 0.8455, 0.0836]], "relaxed_in": "r²SCAN", "starting_structure": "a calculated one from the Materials Project"}, "ground_state": {"method": "r²SCAN", "program": "our DFT code", "energy_above_hull_meV_per_atom": 13, "magnetic_order": "antiferromagnetic", "kind_of_order_is_decided_in_this_method": false}, "notes_on_the_results": {"notes": ["At Cu, a coarser mesh of k-points changes the gradient by 9%.", "By Löwdin's projections, Cu's d orbitals hold 9.70 electrons, and dxy + dx²−y² − (dxz + dyz)/2 − dz² is +0.03, with z along the axis of Vzz. These counts move charge from anions to cations, so they compare only between sites with like neighbours, and to about 0.03 electron. A positive imbalance makes Vzz more positive, but uneven p orbitals, which aren't counted, often outweigh it.", "At Ni, Cr, Se1 and Se2, a coarser mesh of k-points may change the gradient by up to a quarter, or by 0.04 × 10²¹ V/m² where it is small.", "Where the asymmetry is near 1, Vzz's sign and axis say little.", "The remaining notes are on the crystal's structure and ground state.", "The magnetic order is undecided, since the lowest states are too close to rank with confidence."]}, "run_times": {"this_property": ["Our DFT code, r²SCAN single point with electric field gradients, 2 runs (28 atoms, spin-polarised): 91 s (108 k-points) and 99 s (196 k-points) on 16 vCPUs (AMD EPYC).", "Our DFT code, r²SCAN single point (28 atoms, 200 k-points, spin-polarised): 88 s on 16 vCPUs (AMD EPYC).", "Together these used 74 vCPU-minutes."]}}